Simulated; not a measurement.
{"formula": "TaMnB2", "space_group": "Pnma", "property": "magnetocrystalline anisotropy and orbital moments", "method": {"name": "r²SCAN with spin–orbit coupling, in the projected form, by second variation, summed by tetrahedra, without the spins' canting", "program": "dft", "known_error": "On 20 ferromagnetic metals in our tests, given their measured structures and orders, it had the measured easy direction for 16 and the anisotropy constant within a factor of two for 10, but another order can reverse its sign. r²SCAN has no unique form for spins that can tilt. On 60 random magnets with small cells, in the DFT code but with smearing, older PAW data and coarser k-meshes, the spin–orbit part in its multicollinear form, which we trust less, differed from the projected form's by a median of 21%, and had the other sign for 6."}, "notes": ["In the calculated order, spins are parallel out to 3.06 Å, and opposed in all of the Mn–Mn pairs at 3.87 Å and in 2/3 at 4.94 Å. The real crystal's pattern can be another.", "The anisotropy is for 0 K, and includes the dipolar energy. We haven't tested the orbital moments against measurements.", "An element's sites are numbered as they come in the structure.", "The remaining notes are on the crystal's structure and ground state.", "r²SCAN can give a metal moments that are too large, or that the real one lacks, and can choose the wrong order."], "caution": "Some of these results are doubtful; see the notes after them.", "values": {"anisotropy_constant_MJ_per_m3": 0.075, "anisotropy_energy_meV_per_magnetic_atom": 0.018, "hard_axis": "b", "direction_is_clear_of_the_k_point_error": false, "orbital_moments_μB": {"spins along c": {"Ta": -0.025, "Mn": 0.044, "B2": -0.002}, "spins along a": {"Ta": -0.004, "Mn": 0.029, "B2": 0.0}}}, "structure": {"cell": {"a": 6.149, "b": 3.063, "c": 8.288}, "sites": [["Ta", "4c", 0.1362, 0.25, 0.1311], ["Mn", "4c", 0.4899, 0.25, 0.8919], ["B", "4c", 0.1616, 0.25, 0.8282], ["B", "4c", 0.2447, 0.25, 0.4224]], "relaxed_in": "r²SCAN", "starting_structure": "a calculated one from the Alexandria database"}, "ground_state": {"method": "r²SCAN", "program": "dft", "energy_above_hull_meV_per_atom": 101, "magnetic_order": "antiferromagnetic"}, "notes_on_the_results": {"notes": ["Spin–orbit coupling is added to the collinear state by second variation. In r²SCAN the spin moments within atomic spheres are Ta ±0.04, Mn ±1.61, B2 ±0.04 μB.", "The easiest direction comes out as c. Spins along a cost 0.018 meV per magnetic atom more, and along b, the hardest, 0.877. The barrier between the first two is K = 0.075 MJ/m³, to within about 0.052 from the k-points and how they are summed. K is too near its error, so which direction is easier isn't settled.", "In meV per magnetic atom, the energy along a less that along c is made of −0.0203 from spin–orbit coupling in second variation with smearing, +0.0194 from removing the smearing and +0.0192 from the dipolar fields between the atoms (without a sample's shape). Half the change in each element's spin–orbit energy is Ta +0.0673, Mn −0.0828, B −0.0006. That splits what two elements cause together equally between them, and would add up to the first part if second order were exact. The shares leave out what removing the smearing adds, so they are at best a rough guide to which element causes the anisotropy.", "Orbital moments are means over a site's atoms, projected on orthogonalised (Löwdin) atomic orbitals, in second variation, and positive where parallel to the atom's spin.", "The elements' parts nearly cancel, so second variation may be far off a self-consistent result.", "The dipolar part is summed over the spin density of the run without spin–orbit coupling. It leaves out each atom's field on itself, taking an atom to be all the points that lie nearest to it.", "In its projected form, r²SCAN sees the spin density only along the direction that is being tested, so a tilt of the spins away from that direction has no exchange field. Symmetry lets the spins cant when they lie along some of these directions. The projected form leaves out the energy of that canting, which can exceed the whole anisotropy, and reverse its sign.", "The finest k-mesh has 5,832 points. The directions' energies are summed on it by tetrahedra, which have no smearing but converge more slowly with the k-mesh. The density, the spin and orbital moments and the elements' shares have a Gaussian smearing of 0.1 eV. The PAW data and the cutoff, of 528 eV, are the defaults of the DFT code."]}, "run_times": {"this_property": ["r²SCAN single point (16 atoms, 216 k-points, spin-polarised): 31 s on 4 vCPUs (Intel Xeon).", "NumPy and SciPy, dipolar sum over the spin density: 7 s on 4 vCPUs (Intel Xeon).", "r²SCAN single point with force-theorem magnetic anisotropy, continued from the converged state, 2 runs (16 atoms, 216 k-points, spin-polarised): 7.0 min (1,728-point k-mesh for the non-self-consistent bands) and 21 min (5,832-point k-mesh for the non-self-consistent bands) on 4 vCPUs (Intel Xeon).", "Together these used 1.9 vCPU-hours."]}}